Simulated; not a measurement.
{"fragment": "Cp", "formula": "C5H5", "abbreviations": {"Cp": "cyclopentadienyl, C5H5"}, "face": "CoSi₂(110)", "about": "Part of a network of reactions for the thermal atomic layer deposition of CoSi2 on itself. The slab was cut from the crystal at rev-vdW-DF2's lattice (a = 5.349 Å), and is 7.6 Å thick, with its lowest 60% of atoms held and Co and Si outermost. In rev-vdW-DF2 its surface energy is 16% above that of the lowest face that was tried, (111), at chemical potentials midway between those of the film's equilibria with its two neighbouring solids. In rev-vdW-DF2's tests of this slab with Cl, CO and an adatom, a finer k-mesh than the energies' moved an energy of adsorption by up to 0.03 eV (1.8%), a wider cell (where the site was the same) by 0.02 eV (1.3%), and more held layers by 0.03 eV (1.8%), where the percentages are of those energies' mean size.", "method": "Plane-wave PAW DFT. rev-vdW-DF2 made the structures and vibrations, from starts that learned potentials proposed, and r²SCAN+rVV10, optB88-vdW and RPBE are single points on those structures. optB88-vdW is close kin to rev-vdW-DF2, so their agreement shows little, and RPBE has no dispersion, so it binds large fragments too weakly. A star marks what is adsorbed. Each fragment is alone in its cell on a clean face, where a film that grows is crowded and rough. Energies are electronic, with no zero-point energy unless they say so. The slab is Co30Si60, with its lowest 54 atoms held, in a cell of 1.21 nm² by 25 Å, with a dipole correction. Its k-mesh is 2×2 shifted for structures and 3×3 shifted for energies, which are extrapolated from a Gaussian smearing of 0.2 eV. Each energy had a search for lower electronic states. rev-vdW-DF2's also tested for a magnet, and the other methods have spin only where it found one. Free molecules and solids were relaxed in rev-vdW-DF2 too, in cells and meshes of their own, and each method has one cutoff for them and the slab. Atoms count as bonded within 1.22 times the sum of their covalent radii plus 0.1 Å, and hollows of different stacking aren't told apart. Wavenumbers are with the slab held still, so by the reduced mass the stretch of a bond to one of its atoms is too low, by up to about half where that atom is much the lighter.", "search": "The learned potential PET-MAD relaxed 112 starts, which were made by docking it at random sites. It then tried 96 changes to the lowest. Another learned potential relaxed 144 more starts. DFT relaxed 5 of the proposed structures.", "known_errors": ["Against 9 binding energies of H, O and small molecules on Ru, Rh and Ir, derived from measurements, the mean absolute error was 0.33 eV (29% of the mean size) in rev-vdW-DF2, 0.49 (43%) in r²SCAN+rVV10, 0.33 (29%) in optB88-vdW and 0.29 (25%) in RPBE. In rev-vdW-DF2, all of them were too strong. RPBE's error is mostly that of NH₃ and two alkanes, which it binds too weakly or not at all. In rev-vdW-DF2, 7 differences between them of over 0.2 eV (0.61 on average) were 25% off, and 100% had the right sign. So rev-vdW-DF2 missed our pass mark (0.2 eV and 25%, with differences under 50% off and 85% right in sign). Trends between faces are barely tested. No measured case had a halogen, a precursor or a large ligand, or was on Mo or a compound.", "A random 75 early fragments were searched again, about three times as hard and from another seed. In rev-vdW-DF2 that found a state over 0.1 eV lower (3% of a mean formation energy) in 6 of them, by at most 0.8 eV. The larger ones among them had had about 50 to 65 starts on PET-MAD, where later ones have 112."], "first_starts_that_became_something_else_on_PET-MAD": {"cyclo[CCHCHCHCH]* + H*": 1}, "formation_energy_eV": {"reaction": "5 CH4(g) → (Cp)* + 7.5 H2(g)", "rev-vdW-DF2": 4.89, "r²SCAN+rVV10": 5.46, "optB88-vdW": 4.9, "RPBE": 6.56, "range": "1.67 eV, 31% of their mean size (0.57 eV without RPBE)", "signs": "agree"}, "in_rev-vdW-DF2": {"bonded": "C to 1 Co; C to 1 Si (×3); C to 1 Co and 1 Si", "bonds_to_the_slab_Å": {"C1–Co(s)": [2.03], "C3–Si(s)": [1.93], "C5–Si(s)": [1.95], "C7–Si(s)": [1.99], "C9–Co(s)": [2.2], "C9–Si(s)": [2.2]}, "own_bonds_Å": {"C1–C3": 1.51, "C3–C5": 1.54, "C5–C7": 1.58, "C1–C9": 1.45, "C7–C9": 1.54}, "bader_charge_e": -1.99, "bader_charges_e": {"C1": -0.15, "C3": -0.57, "C5": -0.57, "C7": -0.54, "C9": -0.33}, "work_function_eV": {"clean": 5.09, "with_it": 4.42}, "d_band_centre_of_the_bonded_atoms_when_clean_eV": -1.17, "largest_move_of_a_slab_atom_Å": 0.61, "poses_and_their_eV_above_it_on_the_structures_mesh": [["C to 1 Co; C to 1 Si (×3); C to 1 Co and 1 Si", 0.0], ["C to 1 Co and 1 Si (×2); C to 1 Co (×2); C to 1 Si", 0.17], ["C to 1 Co (×2); C to 1 Si; C to 1 Co and 1 Si (×2)", 0.17], ["C to 1 Co and 1 Si (×2); C to 1 Co", 0.27]], "structure_Å": "C1 0.00 0.00 1.86; H2 0.83 0.16 2.56; C3 -0.63 -1.36 1.72; H4 -0.35 -2.09 2.49; C5 -2.16 -1.15 1.57; H6 -2.70 -1.57 2.43; C7 -2.39 0.42 1.52; H8 -2.93 0.71 2.44; C9 -0.98 1.04 1.61; H10 -0.88 1.94 2.24; Co(s) 0.57 0.78 0.08; Si(s) 0.17 -1.69 0.00; Si(s) -2.77 -2.15 0.01; Si(s) -3.55 1.08 0.05; Si(s) -1.06 2.31 -0.19"}, "run_times": ["a search for a fragment's poses with the learned potential PET-MAD (100 atoms): 697 s on 16 vCPUs (AMD EPYC).", "relaxations with a learned potential, and not DFT (100 atoms): 17 s on one shared H100.", "rev-vdW-DF2 relaxation of a slab, 6 runs (90 to 100 atoms): 25 to 291 s each on 16 vCPUs (AMD EPYC, Intel Xeon).", "rev-vdW-DF2 single point on a slab, with a search for lower electronic states, 3 runs (90 to 100 atoms): 59 to 470 s each on 16 vCPUs (AMD EPYC, Intel Xeon).", "r²SCAN+rVV10 single point on a slab, with a search for lower electronic states, 2 runs (90 to 100 atoms): 132 to 179 s each on 16 vCPUs (AMD EPYC).", "optB88-vdW single point on a slab, with a search for lower electronic states, 2 runs (90 to 100 atoms): 154 to 190 s each on 16 vCPUs (Intel Xeon).", "RPBE single point on a slab, with a search for lower electronic states, 2 runs (90 to 100 atoms): 38 to 55 s each on 16 vCPUs (AMD EPYC).", "rev-vdW-DF2 force constants of an adsorbate by finite differences in the DFT code, 2 runs (100 atoms): 487 to 1,335 s each on 16 vCPUs (AMD EPYC, Intel Xeon)."]}